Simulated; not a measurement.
{"formula": "ZnSe", "space_group": "F-43m", "property": "a dopant's or impurity's charge states, levels and formation energy", "of": {"defect": "Cr on Zn's site"}, "series": ["Guests on Zn's site in ZnSe (F-43m)", "Cr on Zn's site in different crystals"], "results": {"r²SCAN": {"method": {"name": "r²SCAN supercell at one k-point, searched from several starting structures in PBEsol, corrected for its size, and set against HSE06's band edges, with the energies of the states that are stable or nearly so from a larger supercell of 128 atoms", "program": "VASP 6.6.1 for the supercells and the alignment of the band edges, and our DFT code for the host's permittivities, gap in HSE06 and competing phases, with our own scripts for the search, the relaxations and the size correction", "known_error": "As it's run here, against 45 measured levels of 3d metals on a site (19 in Si or Ge), this method was 0.21 eV off on average, or 17% of the gap (101% at worst), and mostly too high, where guessing mid-gap is 24% off. Any that it didn't find in the gap (8) count as at its edge. That missed our pass mark, since it often mistook the change from one guest to another. As it's run here, 30 levels of 3d metals were 0.19 eV from measured ones on average, or 22% of their mean depth, and mostly too high. Any that it didn't find in the gap (1) count as at its edge. The tests of the method as it's run here weren't blind: the calculation, and our rules for which values count, were refined after results on those cases had been seen, though nothing was fitted to them. With earlier builds and no larger supercell, a blind test passed our mark on 28 levels of Ti to Cu, nearly all in tetrahedral semiconductors, whose depths were 0.18 eV from measured ones on average (21% of the mean depth), though both in gaps of over 3.5 eV were 0.8 eV too high. Formation energies were checked only for 8 interstitial 3d metals in Si, and were 0.43 eV (16%) from measured ones on average, and mostly too low.", "formation_energies": "They are VASP's, all raised by 0.04 eV, which is our DFT code's difference from it on single points at a charge of 0, each with its own elements. That is because VASP's PAW files here are lighter."}, "values": {"host_band_gap_in_HSE06_eV": 2.42, "stable_charges": [2, 1, 0, -1], "transition_levels": [{"charges": "+2/+1", "above_valence_band_eV": 0.04, "below_conduction_band_eV": 2.38}, {"charges": "+1/0", "above_valence_band_eV": 0.82, "below_conduction_band_eV": 1.6}, {"charges": "0/-1", "above_valence_band_eV": 2.03, "below_conduction_band_eV": 0.39}], "formation_energy_with_fermi_level_at_valence_band_top_eV": {"+2": 0.04, "+1": 0.08, "0": 0.9, "-1": 2.93}, "formation_energy_with_fermi_level_in_mid_gap_eV": 0.9, "growth_for_these_energies": {"favours_the_defect": "most", "chemical_potentials_from_elements_at_0_K_eV": {"Cr": 0.0, "Zn": -0.23}, "in_equilibrium_with": ["elemental Cr", "solid ZnCr₂Se₄ from the Materials Project"]}, "unpaired_electrons": {"+2": 2, "+1": 3, "0": 4, "-1": 5}, "capture_of_a_carrier": {"charge_before": 1, "captures": "electron", "zero_phonon_line_eV": 1.6, "relaxation_energy_eV": 0.29, "mean_phonon_energy_meV": 22, "huang_rhys_factor": 13.0, "classical_barrier_to_nonradiative_capture_eV": 1.48, "emission_peak_if_radiative_eV": 1.31, "emission_width_at_300_K_eV": 0.3}}, "bader_charges": {"method": "Bader's partition of r²SCAN's density in our DFT code, on VASP's structures and spins, in units of e. They are usually much smaller than formal charges.", "by_the_cell's_charge": {"+2": {"guest": 1.28, "atom_that_it_replaces": 0.84, "nearest_neighbours": [{"element": "Se", "count": 4, "mean_charge": -0.77, "in_the_perfect_crystal": -0.84}]}, "+1": {"guest": 1.25, "atom_that_it_replaces": 0.84, "nearest_neighbours": [{"element": "Se", "count": 4, "mean_charge": -0.85, "in_the_perfect_crystal": -0.84}]}, "0": {"guest": 1.11, "atom_that_it_replaces": 0.84, "nearest_neighbours": [{"element": "Se", "count": 4, "mean_charge": -0.91, "in_the_perfect_crystal": -0.84}]}, "−1": {"guest": 0.81, "atom_that_it_replaces": 0.84, "nearest_neighbours": [{"element": "Se", "count": 4, "mean_charge": -0.93, "in_the_perfect_crystal": -0.84}]}}}, "second_code": {"method": "Our DFT code repeated the stable states in r²SCAN as single points on VASP's structures and spins, with its own PAW files and its own energies of the elements. It then searched each for a lower electronic state, with the spin free and the atoms held. The structures, the band edges, any change in a larger supercell and any hydrogen-like estimate are taken from the first calculation, so those aren't checked.", "levels_above_valence_band": {"(+2/+1)": {"VASP_eV": 0.04, "dft_eV": 0.06, "difference_as_percent_of_the_gap": 0.7}, "(+1/0)": {"VASP_eV": 0.82, "dft_eV": 0.85, "difference_as_percent_of_the_gap": 1.2}, "(0/−1)": {"VASP_eV": 2.03, "dft_eV": 2.07, "difference_as_percent_of_the_gap": 1.5}}, "formation_energy_from_the_elements_in_mid_gap": {"VASP_eV": 1.09, "dft_eV": 1.13, "difference_as_percent": 3.5}, "search_by_charge": {"+2": "It found no state more than 0.05 eV lower.", "+1": "It found no state more than 0.05 eV lower.", "0": "It found no state more than 0.05 eV lower.", "−1": "It found no state more than 0.05 eV lower."}}}, "HSE06": {"method": {"name": "HSE06 supercell at one k-point, with the atoms relaxed from where r²SCAN left them after a search in PBEsol, and corrected for its size, with r²SCAN's changes of energy in a larger supercell of 128 atoms", "program": "Our DFT code, after the semilocal runs in VASP 6.6.1, with our own scripts for the search, the relaxations and the size correction", "known_error": "As it's run here, against 45 measured levels of 3d metals on a site (19 in Si or Ge), this method was 0.18 eV off on average, or 16% of the gap (101% at worst), where guessing mid-gap is 24% off. Any that it didn't find in the gap (7) count as at its edge. That missed our pass mark, since it often mistook the change from one guest to another. As it's run here, 30 levels of 3d metals were 0.18 eV from measured ones on average, or 21% of their mean depth. Any that it didn't find in the gap (5) count as at its edge. The tests of the method as it's run here weren't blind: the calculation, and our rules for which values count, were refined after results on those cases had been seen, though nothing was fitted to them."}, "values": {"host_band_gap_eV": 2.42, "stable_charges": [1, 0, -1], "transition_levels": [{"charges": "+1/0", "above_valence_band_eV": 0.49, "below_conduction_band_eV": 1.93}, {"charges": "0/-1", "above_valence_band_eV": 2.14, "below_conduction_band_eV": 0.28}], "capture_of_a_carrier": {"charge_before": 1, "captures": "electron", "zero_phonon_line_eV": 1.93, "relaxation_energy_eV": 0.37, "mean_phonon_energy_meV": 24, "huang_rhys_factor": 15.5, "classical_barrier_to_nonradiative_capture_eV": 1.66, "emission_peak_if_radiative_eV": 1.56, "emission_width_at_300_K_eV": 0.34}}}, "DD-RSH-CAM": {"method": {"name": "DD-RSH-CAM supercell at one k-point, with the atoms relaxed from where r²SCAN left them after a search in PBEsol, and corrected for its size, with r²SCAN's changes of energy in a larger supercell of 128 atoms", "program": "Our DFT code, after the semilocal runs in VASP 6.6.1, with our own scripts for the search, the relaxations and the size correction", "known_error": "As it's run here, against 42 measured levels of 3d metals on a site (19 in Si or Ge), this method was 0.23 eV off on average, or 19% of the gap (89% at worst), where guessing mid-gap is 24% off. Any that it didn't find in the gap (7) count as at its edge. That missed our pass mark, since it often mistook the change from one guest to another. It gave no value for 3 more. As it's run here, 27 levels of 3d metals were 0.44 eV from measured ones on average, or 51% of their mean depth. We count that as a miss. Any that it didn't find in the gap (7) count as at its edge. It gave no value for 3 more, which may be the harder ones. The tests of the method as it's run here weren't blind: the calculation, and our rules for which values count, were refined after results on those cases had been seen, though nothing was fitted to them."}, "values": {"host_band_gap_eV": 3.08, "stable_charges": [1, 0, -1], "transition_levels": [{"charges": "+1/0", "above_valence_band_eV": 0.41, "below_conduction_band_eV": 2.67}, {"charges": "0/-1", "above_valence_band_eV": 2.78, "below_conduction_band_eV": 0.3}], "capture_of_a_carrier": {"charge_before": 1, "captures": "electron", "zero_phonon_line_eV": 2.67, "relaxation_energy_eV": 0.43, "mean_phonon_energy_meV": 25, "huang_rhys_factor": 17.1, "classical_barrier_to_nonradiative_capture_eV": 2.96, "emission_peak_if_radiative_eV": 2.24, "emission_width_at_300_K_eV": 0.36}}}}, "agreement": "The functionals r²SCAN, HSE06 and DD-RSH-CAM agree that this defect can turn positive (a donor level) or negative (an acceptor level), but not on its charges: in r²SCAN it is stable at a charge of +2, +1, 0 and −1; in HSE06 and DD-RSH-CAM at +1, 0 and −1. A level counts here however deep it is, and needn't dope the crystal. Of the levels that can be compared, (+1/0) differs most: r²SCAN, HSE06 and DD-RSH-CAM put it 34%, 20% and 13% of the way up their gaps, and differ by 21% of the gap. These results aren't independent: the hybrids start from r²SCAN's structures and spins, or from each other's, and try no other charge, and r²SCAN takes HSE06's band edges.", "formation_energy_from_the_elements_in_mid_gap": {"about": "The guest comes from its element at 0 K, and any atom that it replaces returns to its own, so no compound limits their chemical potentials. The Fermi level is in the middle of HSE06's gap, and each method has its own lowest charge there. The elements have r²SCAN's structures and magnetic orders in each method, but for weak moments and moves worth under 0.05 eV, and any change that r²SCAN found in a larger supercell is added in each. Unless it's noted otherwise, the r²SCAN and rev-vdW-DF2 values are VASP's, shifted by our DFT code's difference from it on single points in r²SCAN. The HSE06 value comes from the same code and supercells as its levels, with no dispersion forces. The rev-vdW-DF2 value comes from single points in VASP on r²SCAN's structures and spins, at each charge within 0.5 eV of the lowest in r²SCAN. HSE06's and rev-vdW-DF2's formation energies haven't been checked against measurements. HSE06's value rests on elemental Cr, and a hybrid is poorly suited to a magnetic metal.", "r²SCAN": {"program": "VASP, shifted towards our DFT code", "charge": 0, "energy_eV": 1.13}, "HSE06": {"program": "our DFT code", "charge": 0, "energy_eV": 0.76, "by_charge_with_fermi_level_at_valence_band_top_eV": {"+1": 0.27, "0": 0.76, "−1": 2.9}}, "rev-vdW-DF2": {"program": "VASP, shifted towards our DFT code", "charge": 0, "energy_eV": 1.67}, "agreement": {"on_the_sign": "they agree", "spread_eV": 0.91, "spread_as_percent_of_the_mean_size": 77}}, "explaining_quantities": {"about": "These are for the first supercell, and the charges that came out stable, except those whose energy is only an estimate. Each functional relaxes from the last one's structure, and stops once it's predicted to gain under 8 meV more (16 in r²SCAN, after its first step), so distances may be a few hundredths of an Å off its own minimum, or still the last one's. One k-point can split bonds that should be equal, by as much as 6% for a soft centre in a narrow gap, and so a splitting of that size doesn't show a real distortion. A guest's move off its site may be false too. Orbitals are Kohn–Sham ones at the supercell's one k-point, which misses the band edges, and count from that functional's own valence-band top with no correction for the cell's charge, so they aren't transition levels. The nearest atoms needn't all be bonded.", "host_band_edges_on_r²SCAN's_structure_with_the_mean_potentials_aligned": {"r²SCAN": {"valence_band_top_eV": 0.0, "conduction_band_bottom_eV": 1.86}, "HSE06": {"valence_band_top_eV": -0.34, "conduction_band_bottom_eV": 2.08}}, "host_static_permittivity_in_r²SCAN_principal_values": [9.5, 9.5, 9.5], "r²SCAN": {"moments_and_shares": "within VASP's atomic spheres", "nearest_atoms_of_the_replaced_atom_Å": {"Se": [2.45, 2.45, 2.46, 2.46]}, "by_charge": {"+2": {"nearest_atoms_Å": {"Se": [2.39, 2.39, 2.4, 2.4]}, "guest_off_its_site_Å": 0.06, "largest_move_of_a_host_atom_Å": 0.1, "the_cell's_moment_μB": 2, "moment_on_the_guest_μB": 2.51, "highest_filled_orbital": {"eV": -0.19, "percent_on_the_guest": 1}, "lowest_empty_orbital": {"eV": 0.28, "percent_on_the_guest": 61}}, "+1": {"nearest_atoms_Å": {"Se": [2.45, 2.46, 2.46, 2.46]}, "guest_off_its_site_Å": 0.08, "largest_move_of_a_host_atom_Å": 0.1, "the_cell's_moment_μB": 3, "moment_on_the_guest_μB": 2.93, "highest_filled_orbital": {"eV": -0.13, "percent_on_the_guest": 48}, "lowest_empty_orbital": {"eV": 0.64, "percent_on_the_guest": 64}}, "0": {"nearest_atoms_Å": {"Se": [2.49, 2.5, 2.54, 2.54]}, "guest_off_its_site_Å": 0.02, "largest_move_of_a_host_atom_Å": 0.08, "the_cell's_moment_μB": 4, "moment_on_the_guest_μB": 3.37, "highest_filled_orbital": {"eV": 0.77, "percent_on_the_guest": 71}, "lowest_empty_orbital": {"eV": 1.3, "percent_on_the_guest": 73}}, "-1": {"nearest_atoms_Å": {"Se": [2.53, 2.53, 2.54, 2.54]}, "guest_off_its_site_Å": 0.01, "largest_move_of_a_host_atom_Å": 0.08, "the_cell's_moment_μB": 5, "moment_on_the_guest_μB": 3.73, "highest_filled_orbital": {"eV": 1.97, "percent_on_the_guest": 81}, "lowest_empty_orbital": {"eV": 2.98, "percent_on_the_guest": 1}}}}, "HSE06": {"moments_and_shares": "Hirshfeld's and Voronoi's, in our DFT code", "nearest_atoms_of_the_replaced_atom_Å": {"Se": [2.45, 2.45, 2.46, 2.46]}, "by_charge": {"+1": {"nearest_atoms_Å": {"Se": [2.43, 2.43, 2.43, 2.44]}, "guest_off_its_site_Å": 0.08, "largest_move_of_a_host_atom_Å": 0.11, "the_cell's_moment_μB": 3, "moment_on_the_guest_μB": 3.15, "highest_filled_orbital": {"eV": -0.2, "percent_on_the_guest": 1}, "lowest_empty_orbital": {"eV": 1.27, "percent_on_the_guest": 53}}, "0": {"no_atom_moved_in_this_functional": true, "nearest_atoms_Å": {"Se": [2.49, 2.5, 2.54, 2.54]}, "guest_off_its_site_Å": 0.02, "largest_move_of_a_host_atom_Å": 0.08, "the_cell's_moment_μB": 4, "moment_on_the_guest_μB": 3.71, "highest_filled_orbital": {"eV": 0.21, "percent_on_the_guest": 40}, "lowest_empty_orbital": {"eV": 2.36, "percent_on_the_guest": 69}}, "-1": {"no_atom_moved_in_this_functional": true, "nearest_atoms_Å": {"Se": [2.53, 2.53, 2.54, 2.54]}, "guest_off_its_site_Å": 0.01, "largest_move_of_a_host_atom_Å": 0.08, "the_cell's_moment_μB": 5, "moment_on_the_guest_μB": 4.32, "highest_filled_orbital": {"eV": 1.74, "percent_on_the_guest": 68}, "lowest_empty_orbital": {"eV": 3.59, "percent_on_the_guest": 1}}}}, "DD-RSH-CAM": {"moments_and_shares": "Hirshfeld's and Voronoi's, in our DFT code", "nearest_atoms_of_the_replaced_atom_Å": {"Se": [2.45, 2.45, 2.46, 2.46]}, "by_charge": {"+1": {"nearest_atoms_Å": {"Se": [2.43, 2.43, 2.43, 2.44]}, "guest_off_its_site_Å": 0.09, "largest_move_of_a_host_atom_Å": 0.12, "the_cell's_moment_μB": 3, "moment_on_the_guest_μB": 3.2, "highest_filled_orbital": {"eV": -0.2, "percent_on_the_guest": 1}, "lowest_empty_orbital": {"eV": 1.84, "percent_on_the_guest": 55}}, "0": {"no_atom_moved_in_this_functional": true, "nearest_atoms_Å": {"Se": [2.49, 2.5, 2.54, 2.54]}, "guest_off_its_site_Å": 0.02, "largest_move_of_a_host_atom_Å": 0.08, "the_cell's_moment_μB": 4, "moment_on_the_guest_μB": 3.74, "highest_filled_orbital": {"eV": -0.09, "percent_on_the_guest": 19}, "lowest_empty_orbital": {"eV": 3.66, "percent_on_the_guest": 68}}, "-1": {"no_atom_moved_in_this_functional": true, "nearest_atoms_Å": {"Se": [2.53, 2.53, 2.54, 2.54]}, "guest_off_its_site_Å": 0.01, "largest_move_of_a_host_atom_Å": 0.08, "the_cell's_moment_μB": 5, "moment_on_the_guest_μB": 4.41, "highest_filled_orbital": {"eV": 1.55, "percent_on_the_guest": 62}, "lowest_empty_orbital": {"eV": 4.25, "percent_on_the_guest": 1}}}}}, "structure": {"host": {"relaxed_in": "r²SCAN", "relaxed_by": "our DFT code", "cell": {"a": 5.667}, "sites": [["Zn", "4a", 0, 0, 0], ["Se", "4c", 0.25, 0.25, 0.25]], "starting_structure": "a measured one from the Crystallography Open Database"}, "defect_in_r²SCAN": {"supercell_vectors_Å": [[-8.5, 0.0, 8.5], [0.0, 8.5, 8.5], [-8.5, 8.5, 0.0]], "the_16_nearest_atoms_from_the_guest_by_charge_Å": {"+2": [["Se", -1.36, 1.42, -1.36], ["Se", 1.36, 1.43, 1.35], ["Se", -1.42, -1.33, 1.4], ["Se", 1.41, -1.33, -1.42], ["Zn", 2.88, -2.81, 0.05], ["Zn", 0.05, -2.81, 2.88], ["Zn", -2.89, -2.81, -0.06], ["Zn", -0.06, -2.81, -2.89], ["Zn", 2.86, 0.02, 2.86], ["Zn", -2.87, 0.01, -2.87], ["Zn", -2.89, 0.14, 2.88], ["Zn", 2.88, 0.14, -2.89], ["Zn", -0.07, 2.94, 2.86], ["Zn", 2.86, 2.94, -0.08], ["Zn", 0.06, 2.93, -2.87], ["Zn", -2.87, 2.94, 0.06]], "+1": [["Se", 1.48, 1.28, 1.47], ["Se", -1.47, 1.3, -1.48], ["Se", -1.38, -1.47, 1.4], ["Se", 1.41, -1.47, -1.39], ["Zn", -2.85, 2.76, 0.01], ["Zn", -0.01, 2.76, 2.86], ["Zn", 2.87, 2.76, -0.02], ["Zn", 0.02, 2.77, -2.87], ["Zn", -2.84, -0.03, 2.85], ["Zn", 2.86, -0.03, -2.86], ["Zn", -2.84, -2.91, -0.04], ["Zn", -0.03, -2.91, -2.85], ["Zn", 0.04, -2.92, 2.85], ["Zn", 2.86, -2.91, 0.03], ["Zn", -2.89, -0.13, -2.9], ["Zn", 2.9, -0.13, 2.9]], "0": [["Se", -1.42, -1.48, 1.42], ["Se", 1.41, -1.48, -1.44], ["Se", 1.45, 1.48, 1.46], ["Se", -1.45, 1.48, -1.47], ["Zn", -2.82, 0.01, 2.81], ["Zn", 2.81, 0.01, -2.83], ["Zn", 2.83, 0.03, 2.83], ["Zn", 2.84, -2.84, 0.01], ["Zn", -2.84, 0.03, -2.85], ["Zn", -2.85, -2.84, -0.03], ["Zn", 0.02, -2.85, 2.85], ["Zn", -0.03, -2.85, -2.86], ["Zn", -2.84, 2.87, -0.02], ["Zn", 2.83, 2.88, 0.0], ["Zn", 0.0, 2.88, 2.84], ["Zn", 0.0, 2.88, -2.85]], "-1": [["Se", -1.45, 1.46, -1.47], ["Se", 1.47, 1.46, 1.46], ["Se", -1.46, -1.48, 1.46], ["Se", 1.47, -1.47, -1.47], ["Zn", -2.82, -0.03, 2.82], ["Zn", -2.82, 2.83, -0.03], ["Zn", 0.03, 2.83, 2.82], ["Zn", -2.82, -2.83, 0.02], ["Zn", 2.83, 0.03, 2.82], ["Zn", -2.82, 0.03, -2.83], ["Zn", -0.02, -2.83, 2.83], ["Zn", -0.02, 2.83, -2.84], ["Zn", 2.83, 2.83, 0.02], ["Zn", 2.83, -2.83, -0.03], ["Zn", 2.83, -0.03, -2.83], ["Zn", 0.03, -2.83, -2.84]]}}}, "notes": {"on all the methods": ["Charges from +4 to −2 were calculated, in a supercell of 54 atoms whose images lie 12.0 Å apart. There, at one mean-value k-point, away from Γ, VASP relaxed 56 defect structures with PBEsol, and then, with r²SCAN, the best at each charge that the defect held. A relaxation stops, often at its first step in the second functional, once it is predicted to gain under 4 meV more in the first or 8 meV in the second (16 after its first step), and that gain is counted. One that runs out of steps may have up to 50 meV left. The size correction (after Kumagai and Oba) uses a static permittivity of 9.5. Of the structures in PBEsol, 16 began from random distortions, at charges of +2, +1, 0 and −1. Where PBEsol left other forms near the best there, the lowest few were relaxed in r²SCAN too. That stage found no clearly lower state that is counted.", "Only the nearest neighbours are listed, so longer bonds may be left out.", "Every value leaves out spin–orbit coupling, which in r²SCAN narrows the host's gap by 0.12 eV (7%).", "The host was relaxed with its symmetry kept. On a coarser k-mesh that both codes took, VASP's gap with the supercell's PAW files differs from our DFT code's in HSE06 by −0.020 eV (−0.8%), and in DD-RSH-CAM by −0.033 eV (−1.1%).", "DD-RSH-CAM's share of exact exchange comes from the electronic permittivity in r²SCAN, and wasn't made self-consistent. Fitted to the screening in the random-phase approximation on r²SCAN's bands, its inverse range is 1.23 Å⁻¹.", "The search can still miss a lower structure. In 91 settled defects of a random sample, twelve further random starting structures at each charge that they held lowered the least energy at some Fermi level by over 0.1 eV in 11, in r²SCAN's first supercell. The median of those falls was 0.4 eV (17% of the gap), and the largest 1.9 eV. Counting unstable charges too, 27 of 424 states fell by over 0.1 eV. This record's values include no such further random structures.", "To scale any error here, 0.1 eV is 4.1% of this crystal's gap in HSE06. The tests and other runs of ours that the methods' notes cite mostly used earlier builds of the programs."], "on r²SCAN": ["Aligned by the mean electrostatic potential, HSE06's valence-band top lies 0.34 eV below r²SCAN's, and its conduction-band bottom 0.22 eV above r²SCAN's, whose gap is 1.86 eV with the supercell's settings. Unless it is said below, a deep level stays put while those edges move, so its depth changes by that edge's shift.", "With r²SCAN, VASP also relaxed the states that are stable or nearly so in a larger supercell, of 128 atoms whose images lie 16.0 Å apart, and corrected them likewise. That changed their energies by −0.02 eV at +2, +0.06 eV at +1, +0.05 eV at 0 and −0.03 eV at −1. The results include those changes, while the structures and the relaxation that follows a capture are the first cell's. Any other charge takes the change of the nearest one that was repeated. Counting from the valence-band top, the first cell alone gave (+1/0) at 0.83 eV; (0/−1) at 2.11 eV.", "At a charge of +2, with two unpaired electrons and 80% of the atoms' spin on one Cr, it has 4 Se at 2.40 Å, where Zn had 4 Se at 2.45 Å. At a charge of +1, with three unpaired electrons and 88% of the atoms' spin on one Cr, it has 4 Se at 2.46 Å, where Zn had 4 Se at 2.45 Å. At a charge of 0, with four unpaired electrons and 94% of the atoms' spin on one Cr, it has 4 Se at 2.49 to 2.54 Å, where Zn had 4 Se at 2.45 Å. At a charge of −1, with five unpaired electrons and 94% of the atoms' spin on one Cr, it has 4 Se at 2.53 Å, where Zn had 4 Se at 2.45 Å.", "At a charge of +1 the defect can capture an electron from the conduction-band bottom, which frees 1.60 eV. The atoms then move, by 2.6 amu^½ Å in mass-weighted distance, and give 0.29 eV to phonons, so the emission peaks at 1.31 eV. Of that relaxation, 0.09 eV is the correction for the cell's size, mostly for the ions' polarisation beyond it. The motion and its forces are only those within the cell. By the forces that set off that motion, the phonons' mean energy is 22 meV, and so the Huang–Rhys factor is 13. That makes the band 0.19 eV wide at half its height in the cold, and 0.30 eV at 300 K. The two states' parabolas cross 1.5 eV up, which is the classical barrier to capture without light. Any error in HSE06's gap passes into these energies. Stiff modes rule the phonons' mean energy, so the Huang–Rhys factor is a lower bound. This isn't the light of a transition within Cr's own d or f shells, which wasn't calculated. In our tests of an earlier version of this method in GaN, emission peaks were 0.15 to 0.9 eV too low, or 4 to 26% of its gap.", "At a charge of +2 at least one starting structure didn't settle, or moved atoms too far out for this cell, and is left out. Where Cr has a partly filled d or f shell, its levels are less sure, since r²SCAN misplaces such a shell. That near the valence-band top, and at so high a charge, (+2/+1) may not lie in the gap at all, given the error of the correction for the cell's size.", "No formation energy is given at a charge of +4 or −2, where the spin that lay lowest in PBEsol had some of its charge in a band, so that the one that was kept may be an excited state.", "The level (+2/+1) lies inside r²SCAN's own valence band, and would leave the gap if it moved with that edge to HSE06's. HSE06 often makes so wide a gap too narrow, by a few tenths of an eV or, in the widest, by over 2 eV, so levels may lie further from one edge or both than is given, and one just inside the true gap may be missed. The edges' error also passes into the formation energies of charged states, and of those with a shallow or localised carrier.", "The chemical potentials rest on energies at 0 K in r²SCAN, by our DFT code, of the elements, the host and any competing phases, each relaxed within its symmetry and searched for lower magnetic states in small cells. Those phases were picked from lists of known and predicted crystals by earlier calculations and learned potentials' estimates, so one may have been missed. Unmeasured cells that seem to be only the host with a little of the guest weren't counted."], "on HSE06": ["Our DFT code then relaxed the perfect cell and eight of the defect's structures in HSE06, on the same lattice. The perfect cell's atoms hardly moved. The valence-band top is the perfect cell's highest level, moved by HSE06's step from its k-point to the true top, and the gap of 2.4 eV is HSE06's by our DFT code.", "At each structure's end our DFT code searched for a lower electronic state, with the net spin free. The atoms were held in that search, so it can miss a state that is lower only once they have moved. At a charge of +4 it found a state 0.28 eV lower, with a net moment of 2.0 μB, which isn't counted, since a carrier is in a band or a wide orbital there, which gains too much by exchange with itself in so small a cell. At a charge of −2 it found a state 2.67 eV lower, with a net moment of 4.0 μB, which isn't counted, since a carrier is in a band or a wide orbital there, which gains too much by exchange with itself in so small a cell.", "With r²SCAN, VASP also relaxed the states that are stable or nearly so in a larger supercell, of 128 atoms whose images lie 16.0 Å apart, and corrected them likewise. That changed their energies by −0.02 eV at +2, +0.06 eV at +1, +0.05 eV at 0 and −0.03 eV at −1. HSE06 wasn't run in that cell, and its energies at those charges are given the same changes. Any other charge takes the change of the nearest one that was repeated.", "As the Fermi level rises through the gap, the defect's charge goes from +1 to 0, then −1. (+1/0) lies 0.49 eV above the valence-band top and 1.93 eV below the conduction-band bottom. (0/−1) lies 2.14 eV above the valence-band top and 0.28 eV below the conduction-band bottom.", "Counting from the valence-band top, the study from r²SCAN's energies, in the same gap, has (+2/+1) at 0.04 eV; (+1/0) at 0.82 eV; (0/−1) at 2.03 eV.", "At a charge of +1, with three unpaired electrons and 92% of the atoms' spin on one Cr, it has 4 Se at 2.43 Å, where Zn had 4 Se at 2.45 Å. At a charge of 0, with four unpaired electrons and 92% of the atoms' spin on one Cr, it has 4 Se at 2.49 to 2.54 Å, where Zn had 4 Se at 2.45 Å. At a charge of −1, with five unpaired electrons and 86% of the atoms' spin on one Cr, it has 4 Se at 2.53 Å, where Zn had 4 Se at 2.45 Å.", "The defect's own relaxation in HSE06 gained 0.11 eV at +4, 0.01 eV at +2, 0.01 eV at +1, 0.00 eV at 0, 0.00 eV at −1 and 0.01 eV at −2.", "At a charge of +1 the defect can capture an electron from the conduction-band bottom, which frees 1.93 eV. The atoms then move, by 3.2 amu^½ Å in mass-weighted distance, and give 0.37 eV to phonons, so the emission peaks at 1.56 eV. Of that relaxation, 0.09 eV is the correction for the cell's size, mostly for the ions' polarisation beyond it. The motion and its forces are only those within the cell. By the forces that set off that motion, the phonons' mean energy is 24 meV, and so the Huang–Rhys factor is 15. That makes the band 0.22 eV wide at half its height in the cold, and 0.34 eV at 300 K. The two states' parabolas cross 1.7 eV up, which is the classical barrier to capture without light. Any error in HSE06's gap passes into these energies. Stiff modes rule the phonons' mean energy, so the Huang–Rhys factor is a lower bound. This isn't the light of a transition within Cr's own d or f shells, which wasn't calculated. This hybrid's light, as it's calculated here, wasn't checked against measurement.", "At a charge of +2 at least one starting structure didn't settle, or moved atoms too far out for this cell, and is left out. Where Cr has a partly filled d or f shell, its levels are less sure, since its starting structures and spins come from semilocal functionals, and a hybrid too can misplace such a shell.", "HSE06 often makes so wide a gap too narrow, by a few tenths of an eV or, in the widest, by over 2 eV, so levels may lie further from one edge or both than is given, and one just inside the true gap may be missed."], "on DD-RSH-CAM": ["Our DFT code then relaxed the perfect cell and eight of the defect's structures in DD-RSH-CAM, on the same lattice. The perfect cell's atoms hardly moved. The valence-band top is the perfect cell's highest level, moved by DD-RSH-CAM's step from its k-point to the true top, and the gap of 3.1 eV is DD-RSH-CAM's by our DFT code. DD-RSH-CAM's share of exact exchange falls from 100% at short range to 16% at long range, which is the inverse of the crystal's electronic permittivity, and is half way between at 0.4 Å.", "At each structure's end our DFT code searched for a lower electronic state, with the net spin free. The atoms were held in that search, so it can miss a state that is lower only once they have moved. For the states that count it found none more than 0.03 eV lower.", "With r²SCAN, VASP also relaxed the states that are stable or nearly so in a larger supercell, of 128 atoms whose images lie 16.0 Å apart, and corrected them likewise. That changed their energies by −0.02 eV at +2, +0.06 eV at +1, +0.05 eV at 0 and −0.03 eV at −1. DD-RSH-CAM wasn't run in that cell, and its energies at those charges are given the same changes. Any other charge takes the change of the nearest one that was repeated.", "As the Fermi level rises through the gap, the defect's charge goes from +1 to 0, then −1. (+1/0) lies 0.41 eV above the valence-band top and 2.67 eV below the conduction-band bottom. (0/−1) lies 2.78 eV above the valence-band top and 0.30 eV below the conduction-band bottom.", "Counting from the valence-band top, the study from r²SCAN's energies, in HSE06's gap of 2.4 eV, has (+2/+1) at 0.04 eV; (+1/0) at 0.82 eV; (0/−1) at 2.03 eV. That puts (+2/+1) 2.38 eV, (+1/0) 1.60 eV and (0/−1) 0.39 eV below HSE06's conduction-band bottom.", "At a charge of +1, with three unpaired electrons and 92% of the atoms' spin on one Cr, it has 4 Se at 2.43 Å, where Zn had 4 Se at 2.45 Å. At a charge of 0, with four unpaired electrons and 93% of the atoms' spin on one Cr, it has 4 Se at 2.49 to 2.54 Å, where Zn had 4 Se at 2.45 Å. At a charge of −1, with five unpaired electrons and 88% of the atoms' spin on one Cr, it has 4 Se at 2.53 Å, where Zn had 4 Se at 2.45 Å.", "In DD-RSH-CAM some of the charge is in a band at a charge of +4, +2 and −2, so those are left out.", "The defect's own relaxation in DD-RSH-CAM gained 0.01 eV at +1, 0.00 eV at 0 and 0.00 eV at −1.", "At a charge of +1 the defect can capture an electron from the conduction-band bottom, which frees 2.67 eV. The atoms then move, by 3.3 amu^½ Å in mass-weighted distance, and give 0.43 eV to phonons, so the emission peaks at 2.24 eV. Of that relaxation, 0.09 eV is the correction for the cell's size, mostly for the ions' polarisation beyond it. The motion and its forces are only those within the cell. By the forces that set off that motion, the phonons' mean energy is 25 meV, and so the Huang–Rhys factor is 17. That makes the band 0.24 eV wide at half its height in the cold, and 0.36 eV at 300 K. The two states' parabolas cross 3.0 eV up, which is the classical barrier to capture without light. Any error in DD-RSH-CAM's gap passes into these energies. Stiff modes rule the phonons' mean energy, so the Huang–Rhys factor is a lower bound. This isn't the light of a transition within Cr's own d or f shells, which wasn't calculated. This hybrid's light, as it's calculated here, wasn't checked against measurement.", "At a charge of +2 at least one starting structure didn't settle, or moved atoms too far out for this cell, and is left out. Where Cr has a partly filled d or f shell, its levels are less sure, since its starting structures and spins come from semilocal functionals, and a hybrid too can misplace such a shell."]}, "run_times": ["HSE06 single point, with a search for lower states, in our DFT code (54 atoms): 13 s on one H200.", "HSE06 relaxation, with a search for lower states, in our DFT code (54 atoms): 11 s on one H200.", "HSE06 band edges of the host in our DFT code (2 atoms): 9 s on 16 vCPUs (Intel Xeon).", "HSE06 relaxation, with a search for lower states, in our DFT code, 9 runs (54 atoms): 460 to 3,742 s each on 8 vCPUs (AMD EPYC, Intel Xeon).", "DD-RSH-CAM single point, with a search for lower states, in our DFT code (54 atoms): 21 s on one H200.", "DD-RSH-CAM relaxation, with a search for lower states, in our DFT code (54 atoms): 12 s on one H200.", "DD-RSH-CAM band edges of the host in our DFT code (2 atoms): 11 s on 16 vCPUs (Intel Xeon).", "DD-RSH-CAM relaxation, with a search for lower states, in our DFT code, 9 runs (54 atoms): 1,481 to 6,253 s each on 8 vCPUs (AMD EPYC, Intel Xeon).", "HSE06 single point, with a search for lower states, in our DFT code (54 atoms): 1,428 s on 8 vCPUs (AMD EPYC).", "DD-RSH-CAM single point, with a search for lower states, in our DFT code (54 atoms): 1,840 s on 8 vCPUs (AMD EPYC).", "HSE06 single point of a reference in our DFT code, 2 runs (2 atoms): 23 to 29 s each on 8 vCPUs (AMD EPYC).", "r²SCAN single point, with a search for lower states, in our DFT code, 5 runs (54 atoms): 41 to 364 s each on 8 vCPUs (AMD EPYC, Intel Xeon).", "r²SCAN single point of a reference in our DFT code, 2 runs (2 atoms): 4 to 8 s each on 8 vCPUs (AMD EPYC)."]}